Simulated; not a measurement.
{"formula": "C14H20FNOS", "space_group": "P2_1", "property": "electric field gradients and quadrupole couplings", "method": {"name": "r²SCAN+rVV10", "program": "dft", "known_error": "In our tests on 74 crystals, 83 quadrupole couplings of various elements lay typically 10% from the measured ones, and within 25% four times in five, though small ones can be far off."}, "notes": ["The gradients are for atoms at rest. Vzz is the tensor's principal value of largest size. A coupling is the size of eQVzz/h, for the isotope's tabulated quadrupole moment Q (Stone, IAEA, INDC(NDS)-0833, 2021). A site's number counts its element's sites in the structure's order.", "Our tests had no ²H, and no ¹⁴N in a molecule. Where water or a CH₃, NH₃ or NH₄ group turns, a measured coupling is an average, and can be far smaller.", "The remaining notes are on the crystal's structure and ground state.", "In a crystal of molecules, the gap in r²SCAN+rVV10 was typically 35 to 45% narrower than by G₀W₀ in our tests."], "caution": "Some of these results are doubtful; see the notes after them.", "structure": {"cell": {"a": 9.168, "b": 5.978, "c": 12.486, "beta": 104.47}, "sites": [["C", "2a", 0.0166, 0, 0.3088], ["C", "2a", 0.0319, 0.7848, 0.2701], ["C", "2a", 0.0935, 0.1469, 0.7647], ["C", "2a", 0.1267, 0.575, 0.688], ["C", "2a", 0.1174, 0.2883, 0.083], ["C", "2a", 0.1504, 0.1517, 0.3516], ["C", "2a", 0.1978, 0.156, 0.4787], ["C", "2a", 0.2328, 0.2266, 0.7592], ["C", "2a", 0.2528, 0.4395, 0.7221], ["C", "2a", 0.28, 0.21, 0.1087], ["C", "2a", 0.301, 0.9525, 0.5059], ["C", "2a", 0.2947, 0.9633, 0.0837], ["C", "2a", 0.372, 0.3536, 0.0483], ["C", "2a", 0.3916, 0.9635, 0.4186], ["H", "2a", 0.0481, 0.1805, 0.1208], ["H", "2a", 0.0842, -0.0198, 0.7962], ["H", "2a", 0.0705, 0.2845, -0.0066], ["H", "2a", 0.1109, 0.4604, 0.1107], ["H", "2a", 0.1019, 0.1522, 0.5158], ["H", "2a", 0.1423, 0.7232, 0.2674], ["H", "2a", 0.1403, 0.7421, 0.6579], ["H", "2a", 0.1238, 0.3209, 0.3195], ["H", "2a", 0.2268, 0.8588, 0.124], ["H", "2a", 0.2342, 0.7986, 0.4958], ["H", "2a", 0.2618, 0.3092, 0.5054], ["H", "2a", 0.2585, 0.9372, -0.0058], ["H", "2a", 0.364, 0.4975, 0.7198], ["H", "2a", 0.3219, 0.3429, 0.9595], ["H", "2a", 0.3726, 0.5284, 0.0731], ["H", "2a", 0.3737, 0.9565, 0.5896], ["H", "2a", 0.4118, 0.9074, 0.1113], ["H", "2a", 0.4233, 0.799, 0.394], ["H", "2a", 0.4935, 0.0643, 0.4484], ["H", "2a", 0.4885, 0.2955, 0.0646], ["O", "2a", 0.3406, 0.49, 0.2813], ["N", "2a", 0.2881, 0.0745, 0.3216], ["S", "2a", 0.3768, 0.2549, 0.2565], ["F", "2a", 0.354, 0.0918, 0.7924]], "relaxed_in": "r²SCAN+rVV10", "starting_structure": "a measured one from the Crystallography Open Database"}, "values": {"sites": {"C1": {"Vzz_1e21_V_per_m2": 2.62, "asymmetry": 0.29}, "C2": {"Vzz_1e21_V_per_m2": 3.17, "asymmetry": 0.21}, "C3": {"Vzz_1e21_V_per_m2": 2.23, "asymmetry": 0.25}, "C4": {"Vzz_1e21_V_per_m2": 2.75, "asymmetry": 0.11}, "C5": {"Vzz_1e21_V_per_m2": 0.77, "asymmetry": 0.2}, "C6": {"Vzz_1e21_V_per_m2": 2.69, "asymmetry": 0.4}, "C7": {"Vzz_1e21_V_per_m2": 0.78, "asymmetry": 0.77}, "C8": {"Vzz_1e21_V_per_m2": -4.39, "asymmetry": 0.86}, "C9": {"Vzz_1e21_V_per_m2": 2.39, "asymmetry": 0.18}, "C10": {"Vzz_1e21_V_per_m2": 1.72, "asymmetry": 0.03}, "C11": {"Vzz_1e21_V_per_m2": 0.78, "asymmetry": 0.84}, "C12": {"Vzz_1e21_V_per_m2": 0.8, "asymmetry": 0.54}, "C13": {"Vzz_1e21_V_per_m2": 0.94, "asymmetry": 0.31}, "C14": {"Vzz_1e21_V_per_m2": 3.29, "asymmetry": 0.29}, "H1": {"Vzz_1e21_V_per_m2": 2.77, "asymmetry": 0.02, "isotope": "2H", "quadrupole_coupling_size_MHz": 0.191, "highest_NQR_line_MHz": 0.145}, "H2": {"Vzz_1e21_V_per_m2": 2.89, "asymmetry": 0.06, "isotope": "2H", "quadrupole_coupling_size_MHz": 0.2, "highest_NQR_line_MHz": 0.153}, "H3": {"Vzz_1e21_V_per_m2": 2.76, "asymmetry": 0.03, "isotope": "2H", "quadrupole_coupling_size_MHz": 0.191, "highest_NQR_line_MHz": 0.145}, "H4": {"Vzz_1e21_V_per_m2": 2.79, "asymmetry": 0.03, "isotope": "2H", "quadrupole_coupling_size_MHz": 0.193, "highest_NQR_line_MHz": 0.146}, "H5": {"Vzz_1e21_V_per_m2": 2.77, "asymmetry": 0.01, "isotope": "2H", "quadrupole_coupling_size_MHz": 0.192, "highest_NQR_line_MHz": 0.144}, "H6": {"Vzz_1e21_V_per_m2": 2.69, "asymmetry": 0.05, "isotope": "2H", "quadrupole_coupling_size_MHz": 0.186, "highest_NQR_line_MHz": 0.142}, "H7": {"Vzz_1e21_V_per_m2": 2.85, "asymmetry": 0.06, "isotope": "2H", "quadrupole_coupling_size_MHz": 0.197, "highest_NQR_line_MHz": 0.151}, "H8": {"Vzz_1e21_V_per_m2": 2.65, "asymmetry": 0.04, "isotope": "2H", "quadrupole_coupling_size_MHz": 0.183, "highest_NQR_line_MHz": 0.139}, "H9": {"Vzz_1e21_V_per_m2": 2.82, "asymmetry": 0.03, "isotope": "2H", "quadrupole_coupling_size_MHz": 0.195, "highest_NQR_line_MHz": 0.148}, "H10": {"Vzz_1e21_V_per_m2": 2.73, "asymmetry": 0.01, "isotope": "2H", "quadrupole_coupling_size_MHz": 0.189, "highest_NQR_line_MHz": 0.142}, "H11": {"Vzz_1e21_V_per_m2": 2.74, "asymmetry": 0.01, "isotope": "2H", "quadrupole_coupling_size_MHz": 0.19, "highest_NQR_line_MHz": 0.143}, "H12": {"Vzz_1e21_V_per_m2": 2.79, "asymmetry": 0.03, "isotope": "2H", "quadrupole_coupling_size_MHz": 0.193, "highest_NQR_line_MHz": 0.146}, "H13": {"Vzz_1e21_V_per_m2": 2.83, "asymmetry": 0.06, "isotope": "2H", "quadrupole_coupling_size_MHz": 0.195, "highest_NQR_line_MHz": 0.15}, "H14": {"Vzz_1e21_V_per_m2": 2.82, "asymmetry": 0.03, "isotope": "2H", "quadrupole_coupling_size_MHz": 0.195, "highest_NQR_line_MHz": 0.148}, "H15": {"Vzz_1e21_V_per_m2": 2.81, "asymmetry": 0.03, "isotope": "2H", "quadrupole_coupling_size_MHz": 0.194, "highest_NQR_line_MHz": 0.147}, "H16": {"Vzz_1e21_V_per_m2": 2.75, "asymmetry": 0.01, "isotope": "2H", "quadrupole_coupling_size_MHz": 0.19, "highest_NQR_line_MHz": 0.143}, "H17": {"Vzz_1e21_V_per_m2": 2.76, "asymmetry": 0.04, "isotope": "2H", "quadrupole_coupling_size_MHz": 0.191, "highest_NQR_line_MHz": 0.145}, "H18": {"Vzz_1e21_V_per_m2": 2.63, "asymmetry": 0.04, "isotope": "2H", "quadrupole_coupling_size_MHz": 0.182, "highest_NQR_line_MHz": 0.138}, "H19": {"Vzz_1e21_V_per_m2": 2.67, "asymmetry": 0.06, "isotope": "2H", "quadrupole_coupling_size_MHz": 0.184, "highest_NQR_line_MHz": 0.141}, "H20": {"Vzz_1e21_V_per_m2": 2.78, "asymmetry": 0.04, "isotope": "2H", "quadrupole_coupling_size_MHz": 0.192, "highest_NQR_line_MHz": 0.146}, "O": {"Vzz_1e21_V_per_m2": 14.3, "asymmetry": 0.31, "isotope": "17O", "quadrupole_coupling_size_MHz": 8.88, "highest_NQR_line_MHz": 2.61}, "N": {"Vzz_1e21_V_per_m2": -11.7, "asymmetry": 0.07, "Vzz_axis": "at 74° to its shortest bond (to C)", "isotope": "14N", "quadrupole_coupling_size_MHz": 5.79, "highest_NQR_line_MHz": 4.44}, "S": {"Vzz_1e21_V_per_m2": -20.3, "asymmetry": 0.45, "isotope": "33S", "quadrupole_coupling_size_MHz": 34.0, "highest_NQR_line_MHz": 17.6}, "F": {"Vzz_1e21_V_per_m2": 27.3, "asymmetry": 0.17}}}, "ground_state": {"method": "r²SCAN+rVV10", "program": "dft", "energy_above_hull_meV_per_atom": 174, "magnetic_order": "none"}, "notes_on_the_results": {"notes": ["Among the atoms of N, Vzz lies along 2 different directions.", "By Löwdin's projections, N's p orbital along the axis of Vzz holds 1.72 electrons, and the two across it 1.16 each on average. These counts move charge from anions to cations, so they compare only between sites with like neighbours, and to about 0.03 electron. In our tests such counts followed large changes of a gradient, but not always those of about 10%.", "Where the asymmetry is near 1, Vzz's sign and axis say little.", "The remaining notes are on the crystal's structure and ground state.", "Its volume ends 6% smaller than in the measured structure from which it began. The calculation leaves out thermal and zero-point expansion."]}, "run_times": {"this_property": ["r²SCAN+rVV10 single point with electric field gradients (76 atoms, 72 k-points): 32 s on 16 vCPUs (AMD EPYC).", "r²SCAN+rVV10 single point (76 atoms, 72 k-points): 73 s on 16 vCPUs (Intel Xeon).", "Together these used 28 vCPU-minutes."]}}